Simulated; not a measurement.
{"formula": "MgPtTeO6", "space_group": "P-31c", "property": "refractive index and optical absorption", "method": {"name": "r²SCAN by independent particles, moved to HSE06's gap, without excitons, local fields, phonons or spin–orbit coupling", "program": "dft", "known_error": "In our tests on 54 crystals with direct gaps over 1.2 eV, it missed the refractive index measured below the gap by 3% on average, while Abbe numbers were about a quarter too high, and absorption near the edge was often only half the measured."}, "notes": ["If p, d or f levels of Pt and Te form a band edge, spin–orbit coupling mixes them, which can brighten a weak or forbidden transition, though not one that parity forbids.", "If this gap lies between the filled and the empty d levels of Pt, excitations within that shell can absorb light far below it.", "The onsets share the error of HSE06's gap. We have no test on such crystals, and in our tests on nine compounds of Pd, Pt or Ir without moments, none an oxide, fluoride or chloride, HSE06 missed the measured gap by 0.3 eV on average, either way.", "Coordinates of k are in the reciprocal axes of the conventional cell.", "The remaining notes are on the crystal's structure and ground state.", "In our tests on compounds of Rh, Ir, Pd, Pt or Au with oxygen or a halogen, the gap in r²SCAN was typically 30 to 50% narrower than HSE06's, which may itself be too wide."], "structure": {"cell": {"a": 5.127, "c": 8.96}, "sites": [["Mg", "2b", 0, 0, 0], ["Pt", "2c", "1/3", "2/3", 0.25], ["Te", "2d", "2/3", "1/3", 0.25], ["O", "12i", 0.0099, 0.354, 0.6326]], "relaxed_in": "r²SCAN", "starting_structure": "a calculated one from the Alexandria database"}, "values": {"refractive_index_at_long_wavelengths": 2.11, "electronic_permittivity": 4.44, "refractive_index_at_589_nm": 2.16, "refractive_index_at_589_nm_by_polarisation": {"across c": 2.24, "along c": 2.0}, "birefringence_at_long_wavelengths": 0.212, "birefringence_at_589_nm": 0.235, "abbe_number": 28, "onset_of_direct_absorption_at_1_per_μm_eV": 4.24, "onset_above_band_gap_eV": 0.25, "onset_of_direct_absorption_at_10_per_μm_eV": 4.62, "direct_absorption_at_589_nm_per_μm": 0, "efficiency_of_an_ideal_solar_cell_0.5_μm_thick_by_direct_absorption_percent": 0.0}, "ground_state": {"method": "r²SCAN", "program": "dft", "energy_above_hull_meV_per_atom": 0, "magnetic_order": "none"}, "notes_on_the_results": {"notes": ["Every transition is moved up by 1.35 eV, which makes the least direct gap 4.04 eV, as in HSE06. The band gap in HSE06 is 4.00 eV, and without phonons nothing is absorbed between the two.", "The transition across r²SCAN's least direct gap, at a point near k = (0.22, 0.22, 0.38), is forbidden or nearly so: its Kane energy 2|p|²/m is under 0.01 eV. The first transition at that point whose mean Kane energy is 1 eV or more lies 2.37 eV higher.", "The polarisations' onsets lie close together: their spread, from where one reaches 1 per μm to where all do, is 0.02 eV.", "Up to 11 eV, the mean ε₂, smoothed, has peaks of 1.8 at 4.8 eV, 4.0 at 5.6 eV and 9.5 at 7.4 eV."]}, "run_times": {"this_property": ["HSE06 single point with band energies (18 atoms, 48 k-points, bands at 4 k-points): 27 s on 16 vCPUs (AMD EPYC).", "r²SCAN single point with independent-particle optics, 2 runs (18 atoms, 96 k-points): 17 s (1 k-point for the optics, 37 empty bands) and 5.1 min (58 empty bands) on 4 vCPUs (AMD EPYC).", "Together these used 29 vCPU-minutes."]}}